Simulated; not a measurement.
{"formula": "HoCoO3", "space_group": "Pnma", "property": "the gap in a hybrid made for molecules, with unscreened exchange at long range", "method": {"name": "a long-range corrected hybrid, starting from the crystal as relaxed in r²SCAN+U (U = 2.3 eV on Co)", "program": "dft", "settings": {"hybrid": "CAM-B3LYP"}, "run_in": "CAM-B3LYP", "as_run": ["The DFT code calculated the crystal as relaxed in r²SCAN+U, with no atom moved, in CAM-B3LYP, which has 19% exact exchange at short range and 65% at long range, with parameters fitted to molecules."], "in_general": "CAM-B3LYP (Yanai et al., 2004) and LC-ωPBE (Vydrov and Scuseria, 2006) lack a crystal's screening. Spin–orbit coupling and zero-point motion are left out. Allowing for those, in our tests CAM-B3LYP's gaps were 1 to 3 eV too wide in semiconductors and main-group oxides, and LC-ωPBE's 4 to 5, reaching 5 and 7 with partly filled d shells. CAM-B3LYP was within about 1 eV in alkali halides and alkaline-earth fluorides. The DFT code gives the levels and the moments. Our own scripts find the band edges, taking levels between the k-mesh's points from a like hybrid of shorter range.", "caveats": ["The 4f electrons of Ho are held in the core, so these bands lack their levels, some of which may really lie inside a gap.", "If this gap lies between the filled and the empty d levels of Co, a hybrid may overstate it, since in pyrite HSE06 sets such levels over 1 eV farther apart than GW does (Zhang and Jiang, 2021, Front. Chem. 9, 747972).", "Our PAW files hold the 4f electrons of Ho in the core, as those of a trivalent ion, so its 4f moments and levels are left out unless a method treats that shell by name."]}, "notes": ["The 4f electrons of Ho are held in the core, so these bands lack their levels, some of which may really lie inside a gap."], "structure": {"cell": {"a": 5.403, "b": 7.334, "c": 5.105}, "sites": [["Ho", "4c", 0.0714, 0.25, 0.4805], ["Co", "4a", 0, 0, 0], ["O", "4c", 0.4725, 0.25, 0.6], ["O", "8d", 0.1991, 0.5503, 0.6935]], "relaxed_in": "r²SCAN+U (U = 2.3 eV on Co)", "starting_structure": "a measured one from the Crystallography Open Database"}, "values": {"band_gap_by_CAM-B3LYP_in_eV": 6.46}, "notes_on_the_results": {"notes": ["The DFT code calculated the crystal as relaxed in r²SCAN+U, with no atom moved, in CAM-B3LYP, which has 19% exact exchange at short range and 65% at long range, with parameters fitted to molecules.", "Band gap (CAM-B3LYP): 6.46 eV, indirect, from a point near k = (0, 0.2, 0.15) to Γ. At their nearest, the two edges' k-points lie 0.26 Å⁻¹ apart. The least direct gap is 6.49 eV, at a point near k = (0, 0.23, 0). If this gap lies between the filled and the empty d levels of Co, a hybrid may overstate it, since in pyrite HSE06 sets such levels over 1 eV farther apart than GW does (Zhang and Jiang, 2021, Front. Chem. 9, 747972). r²SCAN+U's own gap is 1.94 eV, from the zone-boundary point k = (0.5, 0, 0.5) to Γ, and its least direct gap is 1.97 eV. Here k is in the reciprocal axes of the conventional cell."]}, "run_times": {"this_calculation": ["CAM-B3LYP single point (20 atoms, 54 k-points): 65 s on 16 vCPUs (AMD EPYC).", "The DFT code, double-range-separated hybrid single point with band energies (20 atoms, 54 k-points, bands at 10 k-points): 3.5 min on 16 vCPUs (AMD EPYC).", "Together these used 73 vCPU-minutes."]}}